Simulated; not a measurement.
{"formula": "NiAuAl4", "space_group": "P4/mmm", "property": "optical response and colour of a metal", "method": {"name": "r²SCAN", "program": "dft", "known_error": "In our tests on 21 metals, its reflectance near 633 nm missed the measured one by 4 percentage points in the median, but by 19 to 28 in copper, TiN and AuAl₂, and in an earlier test by 38 in VN."}, "notes": ["The spectrum is that of independent particles, without local fields or spin–orbit coupling. The free electrons' damping isn't calculated, but taken as 0.1 eV. The transitions between bands are smeared by 0.1 eV, and their lifetimes, which would smooth peaks and dips, are left out.", "A reflectance is a flat surface's at normal incidence, and the colour is that of its mirror reflection in daylight. They and ε are means over polarisations. The film is free-standing and has that mean ε, and the sunlight is AM1.5G. The sphere is far smaller than the wavelength, and a value for a range is a mean over photon energy. The dip is the lowest clear local minimum from 390 to 750 nm, and its place is only rough.", "The lowest plasmon is taken as the first energy at which ε₁ rises through zero with an ε₂ under 2, or under 5 if that zero is sharp. The strongest peak of energy loss can lie far higher."], "structure": {"cell": {"a": 4.043, "c": 6.066}, "sites": [["Ni", "1a", 0, 0, 0], ["Au", "1d", 0.5, 0.5, 0.5], ["Al", "4i", 0, 0.5, 0.2233]], "relaxed_in": "r²SCAN", "starting_structure": "a calculated one from the Alexandria database"}, "values": {"unscreened_plasma_energy_of_free_electrons_eV": 7.08, "least_unscreened_plasma_energy_over_polarisations_eV": 6.63, "polarisation_of_plasmon_and_onset": "none, as they are those of the mean ε", "lowest_plasmon_eV": 2.3, "interband_onset_eV": null, "width_of_clear_window_above_plasmon_eV": 0.0, "reflectance_percent": {"450 nm": 41, "550 nm": 36, "633 nm": 75, "650 nm": 79}, "permittivity_at_633_nm": {"ε1": -8.3, "ε2": 4.2}, "dip_in_reflectance": {"wavelength_nm": 520, "reflectance_percent": 23}, "interband_ε2": {"0.5 eV": 48, "0.75 eV": 56, "1 eV": 21, "1.25 eV": 12, "1.5 eV": 7.0, "2 eV": 3.5, "3 eV": 17, "5 eV": 5.3}, "plasmonic_quality_−ε1/ε2_at_633_nm": 1.9, "colour_CIELAB": {"L*": 72, "a*": 33, "b*": 6, "C*": 33}, "sunlight_absorbed_by_an_opaque_piece_percent": 29, "daylight_through_a_10_nm_film_percent": 61, "width_of_hyperbolic_range_eV": 0.0, "absorption_of_a_small_sphere_in_water_um2_per_um3": {"400 to 700 nm": 23, "700 to 1350 nm": 2.4}, "mean_interband_ε2_from_800_to_2500_nm": 28}, "ground_state": {"method": "r²SCAN", "program": "dft", "energy_above_hull_meV_per_atom": 34, "magnetic_order": "none"}, "notes_on_the_results": {"notes": ["The free electrons' plasma energy is 7.08 eV (7.3 across c and 6.6 along c). With the transitions between bands, the lowest plasmon lies at 2.30 eV, where the mean ε₁ rises through zero and ε₂, with the free electrons' part, is 4.1. With such a loss a zero counts only if its width is under a fifth of its energy, and this one's width is 0.33 eV. By axis, the lowest plasmons are: 2.33 eV across c and 2.26 eV along c.", "Up to 8 eV, the mean ε₂ of the transitions between bands has a local peak of 19 at 3.4 eV. It is already over 1 at 0.3 eV, the lowest energy that is looked at, so no onset is given. It is over 1 at the plasmon, so no clear window, in which it would stay under 1, opens there.", "Between 0.5 and 5 eV, a small sphere of it in water absorbs with its most prominent peak at 2.14 eV, where its cross-section for each volume is 57 μm² per μm³ and ε is −3.2 + 3.9i for the polarisation that absorbs most. By 5 eV that cross-section has risen further, to 97. The sphere's plasmon needs ε₁ near −3.5 and a small ε₂.", "From 3.20 eV to 3.36 eV, ε₁ is negative for one polarisation and positive for another, and that is the widest of several such stretches. But to count as hyperbolic it has to be larger in size than ε₂ in both, and no such range is 0.05 eV wide. Within that stretch it comes nearest at 3.31 eV, where ε is 1.2 + 19i across c and −1.2 + 18i along c."]}, "run_times": {"this_property": ["r²SCAN single point with independent-particle optics (6 atoms, 576 k-points, 62 bands, k·p interpolation between the k-points): 38 s on 4 vCPUs (AMD EPYC)."]}}